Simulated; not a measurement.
{"formula": "TaNi5Zn2", "space_group": "I4/mmm", "property": "Bader charges", "method": {"name": "r²SCAN, with Bader's analysis of the density", "program": "our DFT code", "known_error": "In our tests on over 100 crystals, our DFT code's and VASP's mean charges of an element differed by 0.01 e in the median, and by about 0.3 e at most, in perchlorates, where our DFT code's match a calculation with all the electrons."}, "notes": ["A Bader charge is not an oxidation state: in a salt it's usually smaller, and in an alloy it also counts how the atoms share the space.", "Our own script averages the atoms' charges, and gives any maximum of the density on a bond between two like atoms of a non-metal or metalloid to those atoms.", "Electrons between the atoms, as in an electride, count as an atom's unless the density has a maximum there.", "The values leave out spin–orbit coupling."], "structure": {"cell": {"a": 3.665, "c": 14.05}, "sites": [["Ta", "2a", 0, 0, 0], ["Ni", "2b", 0, 0, 0.5], ["Ni", "8g", 0, 0.5, 0.126], ["Zn", "4e", 0, 0, 0.253]], "relaxed_in": "r²SCAN", "starting_structure": "a calculated one from the Alexandria database"}, "values": {"mean_charges_e": {"Ta": 1.36, "Ni": -0.35, "Zn": 0.2}, "mean_basin_volumes_Å3": {"Ta": 12.4, "Ni": 11.9, "Zn": 11.3}}, "ground_state": {"method": "r²SCAN", "program": "our DFT code", "energy_above_hull_meV_per_atom": 0, "magnetic_order": "none"}, "run_times": {"this_property": ["Our DFT code, r²SCAN single point with Bader charges (8 atoms, 1,125 k-points): 30 s on 4 vCPUs (AMD EPYC)."]}}